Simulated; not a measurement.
{"reaction": "[NbO(OH)₄(H₂O)]⁻ + C₆H₈O₇ ⇌ [Nb(C₆H₅O₇)(OH)₃]⁻ + 3 H₂O", "what": "Exchange of hydroxide, oxide or water for C₆H₈O₇, to give Nb(V) with 1 × citrate, at a net charge of −1", "ligand": {"name": "citrate", "as_a_neutral_molecule": "C₆H₈O₇", "SMILES_without_its_movable_protons,_and_with_its_donors_numbered": "[O-:1]C(CC([O-:4])=[O:5])(CC([O-:6])=[O:7])C([O-:2])=[O:3]"}, "about": "An equilibrium in water at 25 °C and infinite dilution, of the sort that decides what wet etches, cleans and polishes dissolve and keep in solution. A complex here has one central atom, and is given in its lowest form found, with whatever number of bound waters that has. Ions and ligands are crossed to fill series, so many of these species would really precipitate, polymerise or react further, or form too slowly to be seen, and none of that is considered.", "series": ["Exchange of hydroxide, oxide or water for C₆H₈O₇, to give M(V) with 1 × citrate, at a net charge of −1", "Exchange of hydroxide, oxide or water for L, with a charge of 0, to give Nb(V) with 1 × L, at a net charge of −1", "Exchange of hydroxide, oxide or water for C₆H₈O₇, to give Nb(V) with n × citrate, at a net charge of −1", "Exchange of hydroxide, oxide or water for C₆H₈O₇, to give Nb(V) with 1 × citrate, at a net charge of q"], "method": {"solvent": "There are two models of the water, both inside a continuum. The fuller one gives each solute 12 explicit outer waters, beyond any that are bound to its centre. The other has no outer waters. The continuum has no hydrogen bonds, and hydrates small or highly charged ions too weakly, so without outer waters a reaction that neutralises charge is often too favourable by many powers of ten.", "structures": "The learned potential OrbMol-v2, with a cheap continuum and corrections from DFT, searched the number of bound waters, the donors, the protons' places, the shape and the conformation. The lowest forms were then relaxed in B3LYP-D4 by PySCF, in C-PCM water with SMD's radii, with def2-SVP on H to F, def2-TZVP on heavier atoms (less the main groups' f functions), and diffuse functions on N, chalcogens and halogens. They were ranked by their free energy in ωB97M-V, the main method, less 8 kJ/mol for each bound water, which is our estimate of its gain from outer waters. The lowest was given outer waters, as were any close second and any likely form with one or two more bound waters, which may last only among outer ones. The lowest of those was then taken, by that method and the potential's vibrations, or by DFT's own where those were in doubt. It's used in every method. The model with no outer waters uses the form from which that cluster was begun, which needn't be its own lowest. Except under its clusters, a species is described below as it is with no outer waters.", "outer_waters": "The learned potential searched about 250 arrangements of the outer waters on that form, and B3LYP-D4 relaxed the whole of the likeliest cluster in which the solute keeps its protons and ligands. Its vibrations are from one-sided differences of DFT's forces, less the potential's estimate of their anharmonic error. A solute X has the chemical potential of X(H₂O)₁₂, less that of (H₂O)₁₂ at a twelfth of the liquid's concentration. One minimum so stands for the liquid's many arrangements. Bound waters may come off as it relaxes, which leaves more than 12 outer ones, and those further ones are subtracted at water's own chemical potential. The solute's conformation isn't searched again among the waters, so it may keep an inner hydrogen bond that they would really open. A free ligand, or an ion with only water's ligands, usually has the mean of two or three independent searches. Any CCSD(T) value with outer waters is ωB97M-V's, plus what CCSD(T) changes in the reaction without them, in which each proton is for this counted as H₃O⁺ less H₂O. There is none if a species has another form among the waters.", "free_energies": "All methods share the terms for nuclear motion: a rigid rotor with B3LYP-D4's unscaled harmonic vibrations, from differences of its forces, with Grimme's free-rotor entropy for modes under about 100 cm⁻¹. Small imaginary wavenumbers, which waters' nearly free turns often give, count as real. The terms include the spin's multiplicity and the symmetry number, which for a complex and its clusters is that of its donors on the nearest ideal polyhedron, halved if it's chiral and its ligand isn't. A linear complex has the whole molecule's, if that is larger. Other forms, conformers and orbital degeneracy aren't counted. Solutes are at 1 mol/L, and water is the pure liquid.", "stand_ins": "So it searched again, with a closed-shell element standing in for the centre, for the forms and outer waters of [NbO(OH)₄(H₂O)]⁻, and for the forms and outer waters of [Nb(C₆H₅O₇)(OH)₃]⁻. DFT relaxed both results with the real element, and the second was taken if it was clearly lower or a new form.", "open_forms": "Where one of the free ligand's lowest forms was closed by a hydrogen bond from an acidic OH, its open conformers were searched too, and the lowest was also given outer waters, unless it lay far higher.", "energies": "Final energies are single points by PySCF, in the def2-TZVPD basis with density fitting, in SMD's continuum of water at 25 °C, with SMD18's radii for Br and I and at least 2 Å for each metal. Elements past Kr have def2's scalar-relativistic core potentials, and there is no other relativity, no spin–orbit coupling and no counterpoise correction. The second continuum is C-PCM, with 1.2 times the van der Waals radii (1.32 Å for H, and at least 2.4 Å for metals) and no surface tensions. The values in a vacuum are on the same structures. There most ions with two or more negative charges don't bind their last electrons, which only the basis holds in.", "water": "With outer waters, a water molecule's chemical potential is the step from (H₂O)₁₂ to (H₂O)₁₃, by the means of about 16 searches of each. Without them, it's that of one molecule in the continuum, at 55.34 mol/L.", "properties": "Charges, spins and Wiberg's bond orders are of ωB97M-V's orbitals in SMD, in intrinsic atomic orbitals that are built on the free atoms' Hartree–Fock orbitals. The frontier levels are that calculation's too, where the lowest empty one is often a diffuse state, and the dipole is about the centre of mass.", "tests": "Of 464 species that were searched again with twice the starts, 13 came out over 14 kJ/mol lower with outer waters, which is 2.5 powers of ten in a constant, and 13 as much higher. The largest fall was 25 kJ/mol. Of 925 searches of outer waters on ions that had several, 1 ended over 25 kJ/mol above their middle one, or the lower of two. Such a stray is left out, but wouldn't be noticed in a complex with a ligand, which nearly always has only one. In 189 reactions with no outer waters, ωB97M-V/def2-QZVPPD was 2.9 kJ/mol from the main method on average (4.2% of their free energies' mean size). In 189 reactions with no outer waters, ωB97M-V by Psi4 was 0.9 kJ/mol from the main method on average (1.3% of their free energies' mean size).", "runs": "The runs below include those on rival forms, whose warnings needn't apply to the forms that are used."}, "results": [{"model": "with 12 outer waters", "equation": "[NbO(OH)₄(H₂O)]⁻ + C₆H₈O₇ ⇌ [Nb(C₆H₅O₇)(OH)₃]⁻ + 3 H₂O", "known_error": "We found too few measured constants of this sort to check it. As a rough guide, this is the check of our binding constants. Against 553 binding constants that were measured, or follow from measured constants, ωB97M-V's values with 12 outer waters were 2.5 powers of ten off on average (50% of their mean size), with a mean error of +1.8.", "scatter": "Independent searches of one solute's outer waters scatter by about 6 kJ/mol, which here is a standard deviation of about 1.4 in the value.", "log₁₀ K of exchange": {"ωB97M-V": 10.4, "PBE0-D3(BJ)": 12.8, "r²SCAN-D4": 11.0}, "agreement": "The 3 methods agree in sign, and span 2.4, or 23% of ωB97M-V's value. They share the structures and the model of the water, whose errors aren't in that spread."}, {"model": "with no outer waters", "equation": "[NbO(OH)₄(H₂O)]⁻ + C₆H₈O₇ ⇌ [Nb(C₆H₅O₇)(OH)₃]⁻ + 3 H₂O", "known_error": "We found too few measured constants of this sort to check it. As a rough guide, this is the check of our binding constants. Against 553 binding constants that were measured, or follow from measured constants, ωB97M-V's values with no outer waters were 9.3 powers of ten off on average (185% of their mean size), with a mean error of +9.3.", "log₁₀ K of exchange": {"ωB97M-V": 16.7, "PBE0-D3(BJ)": 19.3, "r²SCAN-D4": 18.7, "LC-ωPBE-D3(BJ)": 19.1}, "agreement": "The 4 methods agree in sign, and span 2.6, or 16% of ωB97M-V's value. They share the structures and the model of the water, whose errors aren't in that spread.", "in_another_continuum": {"ωB97M-V in C-PCM": 19.0}}], "free_energy's_parts_kJ_per_mol": {"ωB97M-V energy in a vacuum": -166.5, "ωB97M-V SMD solvation": 105.8, "B3LYP-D4 nuclear motion, with spin and symmetry": -34.8, "total with no outer waters": -95.5, "ωB97M-V change to the model with outer waters": 36.3, "total with 12 outer waters": -59.2}, "species": [{"species": "[NbO(OH)₄(H₂O)]⁻", "spin": "singlet", "coordination_number": 6, "shape": "distorted octahedral", "opposite_each_other": ["H₂O and O", "OH and OH", "OH and OH"], "bonds_to_the_centre": [{"donor": "O", "B3LYP-D4_lengths_Å": [1.757], "ωB97M-V_bond_orders": [1.69]}, {"donor": "OH", "B3LYP-D4_lengths_Å": [1.982, 1.998, 2.034, 2.035], "ωB97M-V_bond_orders": [0.77, 0.72, 0.63, 0.62]}, {"donor": "H₂O", "B3LYP-D4_lengths_Å": [2.583], "ωB97M-V_bond_orders": [0.13]}], "ωB97M-V_charges_e": {"Nb": 1.81, "OH, on average": -0.53, "O": -0.79, "H₂O": 0.08}, "most_positive_proton": {"on": "O", "ωB97M-V_charge_e": 0.42, "B3LYP-D4_bond_length_Å": 0.97}, "ωB97M-V_levels_eV": {"highest filled": -10.096, "lowest empty": 0.737}, "ωB97M-V_dipole_D": 12.19, "ωB97M-V_SMD_solvation_energy_kJ_per_mol": -361.4, "B3LYP-D4_zero_point_energy_kJ_per_mol": 200.4, "symmetry_number": 4, "searched": {"relaxations by the learned potential": 528, "constitutions ranked by DFT": 22, "forms that DFT began to relax": 15}, "other_forms": [{"form": "[NbO(OH)₄]⁻", "spin": "singlet", "shape": "square pyramidal", "donors": {"OH": 4, "O": 1}, "free_energy_above_it_with_no_outer_waters_kJ_per_mol": {"ωB97M-V": -2.8, "PBE0-D3(BJ)": -9.1, "r²SCAN-D4": -3.4, "LC-ωPBE-D3(BJ)": -6.7}}, {"form": "[NbO₂(OH)₂]⁻", "spin": "singlet", "shape": "tetrahedral", "donors": {"OH": 2, "O": 2}, "free_energy_above_it_with_no_outer_waters_kJ_per_mol": {"ωB97M-V": 4.4, "PBE0-D3(BJ)": -7.9, "r²SCAN-D4": 5.9, "LC-ωPBE-D3(BJ)": -1.4}}], "forms_compared_with_outer_waters": {"about": "Each is from its own search, and as DFT left it. Their free energies are by ωB97M-V and the learned potential's vibrations, and are unsure by about 10 kJ/mol. ", "forms": [{"form": "[NbO(OH)₄(H₂O)]⁻", "spin": "singlet", "shape": "octahedral", "donors": {"OH": 4, "O": 1, "H₂O": 1}, "free_energy_kJ_per_mol": 0}, {"form": "[NbO(OH)₄]⁻", "spin": "singlet", "shape": "square pyramidal", "donors": {"OH": 4, "O": 1}, "free_energy_kJ_per_mol": 17}]}, "its_clusters_with_outer_waters": [{"hydrogen_bonds_given_to_the_outer_waters": 5, "hydrogen_bonds_taken_from_them": 8, "ωB97M-V_charge_on_them_e": -0.3, "B3LYP-D4_bonds_to_the_centre_Å": {"O": [1.755], "OH": [1.977, 2.021, 2.044, 2.047], "H₂O": [2.464]}, "ωB97M-V_chemical_potential_less_that_with_no_outer_waters_kJ_per_mol": -13.6}, {"hydrogen_bonds_given_to_the_outer_waters": 6, "hydrogen_bonds_taken_from_them": 8, "ωB97M-V_charge_on_them_e": -0.29, "B3LYP-D4_bonds_to_the_centre_Å": {"O": [1.791], "OH": [1.939, 2.004, 2.015, 2.067], "H₂O": [2.42]}, "ωB97M-V_chemical_potential_less_that_with_no_outer_waters_kJ_per_mol": -12.9}]}, {"species": "C₆H₈O₇", "spin": "singlet", "the_ligands'_movable_protons_are_on": {"alcohol O": 1, "carboxyl O (like atom 4)": 2, "carboxyl O (like atom 2)": 1}, "most_positive_proton": {"on": "O", "ωB97M-V_charge_e": 0.437, "B3LYP-D4_bond_length_Å": 0.977}, "ωB97M-V_most_negative_donor's_charge_e": -0.63, "ωB97M-V_levels_eV": {"highest filled": -10.718, "lowest empty": 0.805}, "ωB97M-V_dipole_D": 6.27, "ωB97M-V_SMD_solvation_energy_kJ_per_mol": -93.7, "B3LYP-D4_zero_point_energy_kJ_per_mol": 398.0, "symmetry_number": 1, "searched": {"relaxations by the learned potential": 528, "constitutions ranked by DFT": 5, "forms that DFT began to relax": 12}, "other_forms": [{"form": "C₆H₈O₇", "spin": "singlet", "the_ligands'_movable_protons_are_on": {"alcohol O": 1, "carboxyl O (like atom 4)": 2, "carboxyl O (like atom 2)": 1}, "conformation": "closed by a hydrogen bond from an acidic OH to another of its oxygens", "free_energy_above_it_with_no_outer_waters_kJ_per_mol": {"ωB97M-V": 4.2, "PBE0-D3(BJ)": 1.1, "r²SCAN-D4": 2.1, "LC-ωPBE-D3(BJ)": 2.2}}], "forms_compared_with_outer_waters": {"about": "Each is from its own search, and as DFT left it. Their free energies are by ωB97M-V and the learned potential's vibrations, and are unsure by about 10 kJ/mol. ", "forms": [{"form": "C₆H₈O₇", "spin": "singlet", "the_ligands'_movable_protons_are_on": {"alcohol O": 1, "carboxyl O (like atom 4)": 2, "carboxyl O (like atom 2)": 1}, "free_energy_kJ_per_mol": 0}, {"form": "C₆H₈O₇", "spin": "singlet", "the_ligands'_movable_protons_are_on": {"alcohol O": 1, "carboxyl O (like atom 4)": 2, "carboxyl O (like atom 2)": 1}, "conformation": "closed by a hydrogen bond from an acidic OH to another of its oxygens", "free_energy_kJ_per_mol": 3}]}, "its_clusters_with_outer_waters": [{"hydrogen_bonds_given_to_the_outer_waters": 3, "hydrogen_bonds_taken_from_them": 6, "ωB97M-V_charge_on_them_e": 0.13, "ωB97M-V_chemical_potential_less_that_with_no_outer_waters_kJ_per_mol": -11.0}, {"hydrogen_bonds_given_to_the_outer_waters": 3, "hydrogen_bonds_taken_from_them": 5, "ωB97M-V_charge_on_them_e": 0.15, "ωB97M-V_chemical_potential_less_that_with_no_outer_waters_kJ_per_mol": -15.3}, {"hydrogen_bonds_given_to_the_outer_waters": 3, "hydrogen_bonds_taken_from_them": 6, "ωB97M-V_charge_on_them_e": 0.14, "ωB97M-V_chemical_potential_less_that_with_no_outer_waters_kJ_per_mol": -0.6}]}, {"species": "[Nb(C₆H₅O₇)(OH)₃]⁻", "spin": "singlet", "coordination_number": 6, "shape": "distorted octahedral", "opposite_each_other": ["OH and alcohol O of C₆H₅O₇", "OH and carboxyl O (like atom 2) of C₆H₅O₇", "OH and carboxyl O (like atom 4) of C₆H₅O₇"], "bonds_to_the_centre": [{"donor": "alcohol O of C₆H₅O₇", "B3LYP-D4_lengths_Å": [1.953], "ωB97M-V_bond_orders": [0.81]}, {"donor": "carboxyl O (like atom 4) of C₆H₅O₇", "B3LYP-D4_lengths_Å": [2.141], "ωB97M-V_bond_orders": [0.42]}, {"donor": "carboxyl O (like atom 2) of C₆H₅O₇", "B3LYP-D4_lengths_Å": [2.189], "ωB97M-V_bond_orders": [0.38]}, {"donor": "OH", "B3LYP-D4_lengths_Å": [1.911, 1.915, 1.916], "ωB97M-V_bond_orders": [0.95, 0.94, 0.93]}], "ωB97M-V_charges_e": {"Nb": 1.89, "C₆H₅O₇": -1.84, "OH, on average": -0.35}, "the_ligands'_movable_protons_are_on": {"carboxyl O (like atom 4)": 1}, "most_positive_proton": {"on": "O", "ωB97M-V_charge_e": 0.421, "B3LYP-D4_bond_length_Å": 0.97}, "ωB97M-V_levels_eV": {"highest filled": -10.091, "lowest empty": 0.353}, "ωB97M-V_dipole_D": 8.66, "ωB97M-V_SMD_solvation_energy_kJ_per_mol": -256.9, "B3LYP-D4_zero_point_energy_kJ_per_mol": 410.9, "symmetry_number": 0.5, "searched": {"relaxations by the learned potential": 616, "constitutions ranked by DFT": 60, "forms that DFT began to relax": 18}, "B3LYP-D4_harmonic_wavenumbers_cm⁻¹": "52 58 77 86 112 119 133 152 174 190 198 209 226 237 251 265 270 293 305 320 331 374 397 441 451 467 510 536 555 563 613 633 645 666 671 697 723 759 824 868 903 923 950 967 985 1081 1124 1150 1214 1276 1314 1330 1337 1366 1398 1409 1419 1490 1626 1642 1741 2821 3061 3062 3125 3147 3792 3794 3800", "B3LYP-D4_atoms_Å": "Nb 0.000 0.000 0.000; O -1.826 0.230 -0.654; C -2.067 0.544 -2.005; C -1.879 2.061 -2.205; C -0.580 2.655 -1.668; O 0.182 1.925 -0.919; O -0.298 3.825 -1.955; C -3.505 0.096 -2.346; C -4.116 0.566 -3.657; O -3.412 0.410 -4.765; O -5.243 1.039 -3.707; C -0.991 -0.229 -2.808; O 0.022 -0.579 -2.111; O -1.116 -0.452 -4.024; H -1.954 2.329 -3.269; H -2.704 2.576 -1.685; H -4.156 0.456 -1.539; H -3.544 -1.006 -2.344; O -0.100 0.937 1.668; O 1.891 -0.181 -0.234; O -0.332 -1.759 0.671; H -2.487 0.038 -4.566; H -0.166 1.896 1.793; H 2.388 -0.231 -1.066; H -1.179 -2.230 0.715", "its_clusters_with_outer_waters": [{"hydrogen_bonds_given_to_the_outer_waters": 3, "hydrogen_bonds_taken_from_them": 8, "ωB97M-V_charge_on_them_e": -0.15, "B3LYP-D4_bonds_to_the_centre_Å": {"alcohol O of C₆H₅O₇": [1.957], "carboxyl O (like atom 4) of C₆H₅O₇": [2.221], "carboxyl O (like atom 2) of C₆H₅O₇": [2.24], "OH": [1.875, 1.904, 1.905]}, "ωB97M-V_chemical_potential_less_that_with_no_outer_waters_kJ_per_mol": -13.1}], "the_first_cluster's_B3LYP-D4_atoms_Å": "Nb 0.000 0.000 0.000; O -1.690 0.585 -0.796; C -1.876 0.587 -2.190; C -1.319 1.907 -2.756; C 0.067 2.289 -2.258; O 0.716 1.470 -1.503; O 0.536 3.385 -2.612; C -3.391 0.447 -2.465; C -3.894 0.707 -3.871; O -3.263 0.168 -4.887; O -4.907 1.378 -4.071; C -1.076 -0.619 -2.739; O -0.267 -1.139 -1.910; O -1.218 -1.006 -3.919; H -1.278 1.882 -3.856; H -2.005 2.722 -2.481; H -3.907 1.146 -1.797; H -3.712 -0.573 -2.194; O 0.238 1.318 1.313; O 1.760 -0.698 -0.212; O -0.738 -1.438 1.005; H -2.429 -0.342 -4.588; H 0.967 2.023 1.366; H 2.190 -0.960 -1.079; H -0.345 -2.365 1.026; O 0.258 -3.883 0.874; H 1.049 -4.003 1.423; H 0.590 -3.858 -0.057; O -5.880 1.656 -6.685; H -5.540 1.562 -5.767; H -6.680 2.194 -6.595; O 1.053 -3.562 -1.755; H 0.555 -2.725 -1.912; H 1.973 -3.263 -1.672; O 3.524 1.554 -1.950; H 2.554 1.602 -1.801; H 3.871 1.346 -1.060; O 1.469 -1.678 -4.747; H 1.455 -2.662 -4.734; H 0.543 -1.435 -4.546; O 3.847 0.811 0.781; H 4.504 0.317 1.293; H 3.127 0.172 0.565; O 2.580 4.291 -1.015; H 3.305 3.713 -1.307; H 1.829 3.997 -1.589; O 1.240 -4.447 -4.391; H 2.051 -4.969 -4.489; H 1.166 -4.270 -3.424; O -6.281 2.716 -2.029; H -7.033 3.135 -2.473; H -5.803 2.242 -2.745; O -3.361 -2.155 0.262; H -3.589 -2.859 0.887; H -2.458 -1.876 0.529; O 2.243 2.984 1.412; H 2.301 3.504 0.572; H 2.926 2.284 1.303; O 3.039 -1.171 -2.498; H 2.465 -1.297 -3.293; H 3.330 -0.233 -2.521"}], "run_times": ["a search by a learned potential (OrbMol-v2, with a cheap continuum), with single points by B3LYP-D4 in C-PCM water in PySCF, 2 runs (3 to 13 atoms): 18 to 125 s each on 8 vCPUs (AMD EPYC).", "relaxation of the likeliest forms by B3LYP-D4 in C-PCM water, in PySCF, 4 runs (13 to 21 atoms): 279 to 549 s each on 8 vCPUs (AMD EPYC, Intel Xeon).", "a search by a learned potential (OrbMol-v2, with a cheap continuum), with single points and forces by B3LYP-D4 in C-PCM water in PySCF (16 atoms): 188 s on 8 vCPUs (Intel Xeon).", "a search by a learned potential (OrbMol-v2, with a cheap continuum and a closed-shell stand-in for the centre), with single points by B3LYP-D4 in C-PCM water in PySCF (13 atoms): 72 s on 8 vCPUs (Intel Xeon).", "a search by a learned potential (OrbMol-v2, with a cheap continuum and a closed-shell stand-in for the centre), with single points and forces by B3LYP-D4 in C-PCM water in PySCF (16 atoms): 119 s on 8 vCPUs (Intel Xeon).", "relaxation of the likeliest forms by B3LYP-D4 in C-PCM water, in PySCF, 2 runs (3 to 7 atoms): 17 to 87 s each on 4 vCPUs (AMD EPYC).", "vibrations by B3LYP-D4 in C-PCM water, in PySCF, 3 runs (3 to 10 atoms): 5 to 218 s each on 4 vCPUs (AMD EPYC).", "def2-TZVPD single points in PySCF, in four functionals in SMD water, and in ωB97M-V also in C-PCM and a vacuum, 13 runs (3 to 21 atoms): 11 to 1,113 s each on 4 vCPUs (AMD EPYC, Intel Xeon).", "vibrations by B3LYP-D4 in C-PCM water, in PySCF, 4 runs (13 to 25 atoms): 199 to 1,040 s each on 16 vCPUs (AMD EPYC, Intel Xeon).", "a search for forms with more bound waters by a learned potential (OrbMol-v2, with a cheap continuum), with single points by B3LYP-D4 in C-PCM water in PySCF, 2 runs (16 to 28 atoms): 55 to 122 s each on 8 vCPUs (AMD EPYC).", "a search of outer waters by a learned potential (OrbMol-v2, with a cheap continuum), 11 runs (46 to 61 atoms): 449 to 1,247 s each on 32 vCPUs (AMD EPYC, Intel Xeon).", "relaxation with outer waters by B3LYP-D4 in C-PCM water, in PySCF, 14 runs (46 to 57 atoms): 469 to 1,266 s each on 16 vCPUs (AMD EPYC, Intel Xeon).", "a search of outer waters by a learned potential (OrbMol-v2, with a cheap continuum), with a closed-shell stand-in for the centre, 5 runs (46 to 61 atoms): 646 to 1,573 s each on 32 vCPUs (AMD EPYC, Intel Xeon).", "def2-TZVPD single points in PySCF, in three functionals in SMD water, 4 runs (46 to 49 atoms): 780 to 997 s each on 16 vCPUs (AMD EPYC).", "vibrations with outer waters by B3LYP-D4 in C-PCM water, in PySCF, 17 runs (49 to 61 atoms): 1,540 to 4,999 s each on 32 vCPUs (AMD EPYC, Intel Xeon).", "a search by a learned potential (OrbMol-v2, with a cheap continuum), with single points by B3LYP-D4 in C-PCM water in PySCF (21 atoms): 308 s on 16 vCPUs (AMD EPYC).", "a search by a learned potential (OrbMol-v2, with a cheap continuum), with single points and forces by B3LYP-D4 in C-PCM water in PySCF, 2 runs (21 to 34 atoms): 368 to 1,083 s each on 16 vCPUs (AMD EPYC, Intel Xeon).", "def2-TZVPD single points in PySCF, in three functionals in SMD water, 7 runs (57 to 61 atoms): 830 to 1,292 s each on 32 vCPUs (AMD EPYC, Intel Xeon).", "relaxation of the likeliest forms by B3LYP-D4 in C-PCM water, in PySCF, 2 runs (28 to 31 atoms): 1,407 to 1,597 s each on 16 vCPUs (AMD EPYC, Intel Xeon).", "a search by a learned potential (OrbMol-v2, with a cheap continuum and a closed-shell stand-in for the centre), with single points and forces by B3LYP-D4 in C-PCM water in PySCF (31 atoms): 1,302 s on 16 vCPUs (AMD EPYC).", "def2-TZVPD single points in PySCF, in four functionals in SMD water, and in ωB97M-V also in C-PCM and a vacuum, 6 runs (25 to 28 atoms): 833 to 1,330 s each on 8 vCPUs (AMD EPYC, Intel Xeon).", "relaxation with outer waters by B3LYP-D4 in C-PCM water, in PySCF, 2 runs (61 atoms): 1,446 to 1,495 s each on 32 vCPUs (AMD EPYC)."]}